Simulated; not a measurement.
{"film": "amorphous In–Zn oxide (In:Zn = 2:1)", "defect": "a proton", "series": "Protons in whole cells of amorphous In–Ga–Zn oxides, from film to film", "method": "Plane-wave PAW DFT in our DFT code, at the one k-point (¼, ¼, ¼) and at the film's own fixed lattice. r²SCAN found the structures, with the middle of a smooth cutoff at 330 eV in the searches and then at 540 eV. HSE06, DD-PBE0 and HISS are single points at those structures, at 510 eV. DD-PBE0 has 1/ε∞ = 0.246 of exact exchange, by the film's calculated ε∞, and HISS is a double range-separated hybrid. An even number of electrons was relaxed without spin, and then tested for a lower magnetic state in r²SCAN, but not in the hybrids. \"HSE06, relaxed\" has each structure converged again in HSE06. The search alone was at the k-point (½, ½, ½). A site is named by the metals about its O in the perfect film. The proton was relaxed from three starts on every O, and from more on the lower ones, with no anneal of the film. The hydride was relaxed in holes throughout the cell, and again about the lowest. A minimum or a hop wasn't kept if its atoms that move over 0.5 Å are 20 or more, and form a chain across the cell, and so join their own images. A glass can relax for good when it's disturbed. So at low or limiting minima the defect was undone and the film relaxed, and any gain of over 0.05 eV was added back there, and at each minimum that is nearer to that film than to the first. That test can miss a gain, so a low site may still owe some of its depth to one. It can also find a gain that a form hadn't taken, which puts that form too high. At −1, H was also searched throughout the cell as a hydroxyl beside two electrons that metals trap, mostly by drawing two metals together as the O between them made way. That search was at (¼, ¼, ¼), and passed over any form whose undoing left the glass itself lower. Each such form has its own correction for images. It had no hops, so how fast it arises is unknown. Hops between those minima were then tried in rounds, the likeliest to carry the flow first, by nudged elastic bands or from guessed saddles, and each saddle was converged and relaxed down both sides. It gets the lesser of their gains, and lies no lower than either. A converged elastic band also joins its own ends, at its top, and a low one that failed to was run longer, with twice the images. A band can step over a narrow saddle or a gain, or pass through a minimum or a hop that spans the cell, and so may join its ends too low. The search paired only minima whose O lie within 3.5 Å in the perfect film, and tried at most two hops between two O. But the film can shift two O together, so a last stage also allowed pairs whose O lie further apart, and any hop that was guessed to be low. It tried those that were likely to lower the way across, in up to six rounds. The long-range barrier is the top of the lowest way that was found from a site to its own periodic image, over the cell's lowest site, without the zero-point energy. The diffusivity D is that of one defect in equilibrium on the whole periodic network, as the mean of three axes. The search aims at the lowest way in any direction, so D is often that of one channel, which repeats from cell to cell. Rates are from harmonic transition-state theory with quantum modes and no thermal expansion, times Skodje and Truhlar's tunnelling factor for a parabolic barrier. A prefactor is one saddle's rate divided by exp(−barrier/kT), so it includes the zero-point energy, which the barrier leaves out. Every method's rate has r²SCAN's prefactor, in which any other mode within 15 cm⁻¹ of zero counts as 15. The modes are the whole cell's, at the search's settings. A site's share of the time includes its vibrations' free energy, and a rate from the lowest site counts only for that site's share. Only the sites and saddles that matter most were converged at 540 eV, and have their own hybrids and modes. The rest keep the search's energies, moved as those moved on average, though a hybrid can reorder them by a few tenths of an eV. A linear fit of ours, of the hybrids' energies to interatomic distances, then picked any further minima of charge +1 that a hybrid might put under the lowest, and up to three of those were converged too. One was passed over if it lay in another relaxed film, or if its own or a neighbour's undoing showed a gain in r²SCAN, or by that fit one of over half its depth in a hybrid. No value is the fit's. It also picked saddles to converge, where their assumed heights made a hybrid's way across seem too low or too high. A step's free energy is never taken as lower than that of either end. Where unconverged minima more than halved D in that way, the weightiest were converged too. A missed hop would make D too low, and a missed deeper site too high. A real film also has rarer and deeper sites than one cell, and other defects that trap, so fewer defects should move more slowly there. A formation energy has the Fermi level at the same method's conduction edge, with the atoms at rest, counts O from ½O₂ and H from ½H₂, and has Kumagai and Oba's correction for a charge's images, as the mean over the cell's converged structures at that charge. The level is the Fermi level at which the lowest forms that were found at the two charges tie, wherever they lie in the cell. It's counted from that edge, so one in the gap is negative. D at the edge is for the Fermi level at the conduction edge, if the proton freely becomes the cell's lowest hydride or, where that was searched, its lowest hydroxyl beside two trapped electrons, which are assumed not to move. It counts H's own three modes in each. A hydride can in fact hop, which may raise it by several decades where the (+1/−1) level is in the gap, while a lower form at −1 would lower it. In, Ga and Zn count as bonded to O within 2.65, 2.35 and 2.5 Å, and to H within 2.45, 2.2 and 2.25. A bond to O is broken or made if it passes that by 0.15 Å on both sides.", "film's_making": "The film is modelled by 8 cubic, periodic and stoichiometric cells of 168 atoms, with no surface and no hydrogen of their own. A learned potential cooled each from a melt, at 30 K/ps from 1,900 to 700 K, at no pressure. Most compositions were cooled more slowly, but those like this one then tend to crystallise. r²SCAN relaxed the cells to zero pressure, though a cube keeps a shear stress of about 1 GPa, and aged them: it put a vacancy (neutral, and +2) or a proton at each O, or a hydride beside each metal atom, relaxed, undid that and relaxed again, and kept any form that was over 0.04 eV lower with no O–O or metal–metal bond. A wider search can still find lower ones. A sputtered or ALD film isn't made so, and its structure may differ.", "known_errors": "In six cells of different compositions, r²SCAN's search went on with more starts at every O and about 70% more hops, but within its limits on which minima it pairs. That moved the barrier by at most 0.04 eV (3%), and D at 300 °C by at most 0.4 of a decade. An anneal by a learned potential, of 32 ps at up to 900 K, then led to a deeper site in two, by 0.12 and 0.18 eV (9 and 15% of the barrier, and about a decade in D), or in all six, by up to 0.5, if changes that span the cell count. In 14 cells the lowest site and the two weightiest saddles were converged again in a cell eight times as large, in r²SCAN at the lower cutoff and with no new search. The heights of 27 saddles moved by 0.12 eV (root mean square; 9% of the mean barrier), and by up to 0.3, while 1 didn't converge. None of those cells was of lowered density. Some of a site's depth in a hybrid may be a gain of the film's that r²SCAN lacks. The remaining tests were of single hops in such films. At the full cutoff and with opposite finite differences, 12 hops' r²SCAN prefactors moved by 0.08 of a decade (root mean square; 20%), but the harmonic approximation itself wasn't tested. At the same structures, 31 r²SCAN barriers differed in VASP by 0.05 eV (root mean square; 6%). Against the RPA at the same structures, 36 barriers of defects with H were on average 12% lower in r²SCAN, and 7 to 8% in HSE06 and DD-PBE0, while HISS's scattered by 12%. For 24 of bare vacancies, the root mean square difference was 5% in HSE06 and DD-PBE0, 10% in r²SCAN and 14% in HISS.", "lab_check": "For H⁺ in crystalline In₂O₃, HSE06's diffusivity at 450 °C was 6 times the measured one, within our bar of 30 times, but its activation energy was 44% (0.21 eV) too high, which misses our bar of 25%. Its activation energy was 54% (0.44 eV) over the slope through those four, which misses the bar of 25%, and the other methods' were 46 to 68% over. The search was widened after the first comparison, in which HSE06 had a factor of 14 and 61%. The four are from one study, by way of a later paper's figure, of films rich in H whose ratio we took to be 1:1:1, and don't lie on one line: deuterium's slope up to 200 °C is 0.89 eV, and H's from 300 °C is 1.29. In crystalline ZnO, where we set no bar as measured slopes disagree, HSE06's diffusivity at 300 °C was about 85 times two measured ones, which traps may lower. Models of films' anneals and transistors' drift that were built on like calculations have missed their tests against measurements.", "cell": {"name": "cell 6", "atoms": "In48 Zn24 O96", "side_Å": 13.01, "film's_density_g/cm³": 6.48, "defects_per_cm³": "5e+20"}, "search": "432 relaxations and 381 tried hops (21 of them in the last stage) gave 348 minima and 311 saddles that were kept. Of those, 11 sites and 18 tops were converged at 540 eV and kept, which in r²SCAN at 300 °C have 88% of the defect's time and 69% of the resistance. The main ones are given.", "lowest_sites": [{"site": "O 98 (In3Zn)", "hydrogen": [{"nearest_O_Å": 0.978, "next_O_Å": 1.97, "between_those_O_Å": 2.91, "nearest_O's_metals": "Zn at 2.00 Å (5 O), In at 2.19 Å (6 O), In at 2.31 Å (5 O)", "Bader_charge_e": 0.6}], "film's_change": {"furthest_move": "Zn by 2.53 Å", "move_over_0.5_Å": "2 Zn and 2 In", "bonds_broken": "1 In–O and 5 Zn–O", "bonds_made": "3 In–O and 3 Zn–O"}, "over_the_lowest_eV": {"r²SCAN": 0.0, "HSE06": 0.03, "DD-PBE0": 0.01, "HISS": 0.21, "HSE06, relaxed": 0.02}, "share_of_the_defect's_time_in_r²SCAN": {"100 °C": "83%", "400 °C": "37%"}, "notes": ["Here or in a minimum beside it the film itself has relaxed for good, for which 0.14 eV, from the search, was added to every method's energy."]}, {"site": "O 164 (In2Zn)", "hydrogen": [{"nearest_O_Å": 0.982, "next_O_Å": 2.05, "between_those_O_Å": 3.0, "nearest_O's_metals": "Zn at 2.09 Å (4 O), In at 2.23 Å (6 O), In at 2.31 Å (6 O)", "Bader_charge_e": 0.6}], "film's_change": {"furthest_move": "O by 0.37 Å", "bonds_made": "1 In–O"}, "over_the_lowest_eV": {"r²SCAN": 0.1, "HSE06": 0.04, "DD-PBE0": 0.04, "HISS": 0.15, "HSE06, relaxed": 0.05}, "share_of_the_defect's_time_in_r²SCAN": {"100 °C": "3%", "400 °C": "8%"}}, {"site": "O 85 (In2Zn)", "hydrogen": [{"nearest_O_Å": 0.983, "next_O_Å": 1.98, "between_those_O_Å": 2.96, "nearest_O's_metals": "Zn at 1.99 Å (4 O), In at 2.32 Å (6 O), In at 2.43 Å (6 O)", "Bader_charge_e": 0.59}], "film's_change": {"furthest_move": "O by 0.56 Å", "move_over_0.5_Å": "1 O", "bonds_broken": "1 Zn–O"}, "over_the_lowest_eV": {"r²SCAN": 0.12, "HSE06": 0.01, "DD-PBE0": 0.01, "HISS": 0.06, "HSE06, relaxed": 0.0}, "share_of_the_defect's_time_in_r²SCAN": {"100 °C": "3%", "400 °C": "9%"}}, {"site": "O 121 (In2Zn)", "hydrogen": [{"nearest_O_Å": 1.004, "next_O_Å": 1.55, "between_those_O_Å": 2.54, "nearest_O's_metals": "In at 2.08 Å (5 O), In at 2.08 Å (5 O)", "Bader_charge_e": 0.61}], "film's_change": {"furthest_move": "O by 0.68 Å", "move_over_0.5_Å": "1 O", "bonds_broken": "1 Zn–O"}, "over_the_lowest_eV": {"r²SCAN": 0.16, "HSE06": 0.0, "DD-PBE0": 0.0, "HISS": 0.0, "HSE06, relaxed": 0.0}, "share_of_the_defect's_time_in_r²SCAN": {"100 °C": "0%", "400 °C": "1%"}}], "lowest_way_across_in_r²SCAN": {"steps": 15, "sites": "O 146 (In3Zn), O 98 (In3Zn), O 121 (In2Zn), O 91 (In2Zn2), O 103 (In3Zn), O 97 (InZn3), O 110 (In2Zn2), O 146 (In3Zn)"}, "long-range_barrier_eV": {"r²SCAN": 1.07, "HSE06": 1.02, "DD-PBE0": 1.02, "HISS": 1.12, "HSE06, relaxed": 1.03}, "its_range_across_methods": {"eV": 0.1, "percent_of_their_mean": 10}, "that_barrier_plus_the_lowest_site's_formation_energy_eV": {"r²SCAN": -0.47, "HSE06": -0.28, "DD-PBE0": 0.01, "HISS": 0.1, "HSE06, relaxed": -0.25}, "level_(+1/−1)_between_the_lowest_forms,_with_H⁻_alone_at_−1,_from_the_conduction_edge_eV": {"r²SCAN": 1.39, "HSE06": 1.24, "DD-PBE0": 0.94, "HISS": 0.92, "HSE06, relaxed": 1.2}, "that_level_with_the_lower_of_H⁻_and_a_hydroxyl_beside_two_trapped_electrons_eV": {"r²SCAN": 1.1, "HSE06": 0.88, "DD-PBE0": 0.59, "HISS": 0.61, "HSE06, relaxed": 0.84}, "methods_agree_on_that_one's_sign": true, "note_on_it": "In r²SCAN it rests on a shallow trap, whose electrons the band may take in a larger cell.", "diffusivity": {"100 °C": {"log10_of_D_in_cm²/s": {"r²SCAN": -14.5, "HSE06": -14.2, "DD-PBE0": -14.1, "HISS": -15.5, "HSE06, relaxed": -14.3}, "range_in_decades": 1.3, "log10_of_D_at_the_edge": "the same", "proton's_over_deuteron's_in_r²SCAN": 2.6}, "200 °C": {"log10_of_D_in_cm²/s": {"r²SCAN": -11.8, "HSE06": -11.7, "DD-PBE0": -11.7, "HISS": -12.6, "HSE06, relaxed": -11.7}, "range_in_decades": 0.9, "log10_of_D_at_the_edge": "the same", "proton's_over_deuteron's_in_r²SCAN": 2.0}, "300 °C": {"log10_of_D_in_cm²/s": {"r²SCAN": -10.0, "HSE06": -10.0, "DD-PBE0": -10.0, "HISS": -10.6, "HSE06, relaxed": -10.1}, "range_in_decades": 0.6, "log10_of_D_at_the_edge": "the same", "proton's_over_deuteron's_in_r²SCAN": 1.7}, "400 °C": {"log10_of_D_in_cm²/s": {"r²SCAN": -8.8, "HSE06": -8.8, "DD-PBE0": -8.8, "HISS": -9.3, "HSE06, relaxed": -8.9}, "range_in_decades": 0.5, "log10_of_D_at_the_edge": "the same", "proton's_over_deuteron's_in_r²SCAN": 1.6}}, "Arrhenius_fit_of_D": {"activation_energy_eV": {"r²SCAN": 0.94, "HSE06": 0.88, "DD-PBE0": 0.88, "HISS": 1.03, "HSE06, relaxed": 0.9}, "log10_of_D0_in_cm²/s": {"r²SCAN": -1.8, "HSE06": -2.2, "DD-PBE0": -2.3, "HISS": -1.6, "HSE06, relaxed": -2.2}}, "notes": ["The defect was undone at 76 minima of charge +1, and gains of up to 0.14 eV were added back at 4 of all 348. Without that, r²SCAN's barrier in the search would be 1.20 eV and not 1.06.", "In relaxed HSE06 the barrier rests on a top that has only its HSE06 single point, moved as the others' were.", "At 2 of the converged sites and tops the run in relaxed HSE06 failed or moved away, so the HSE06 single point stands in, plus the others' mean change on relaxing."], "run_times": ["rough r²SCAN relaxations of a search, in our DFT code, 66 runs (168 atoms): 47 to 222 s each on 4 vCPUs (AMD EPYC, Intel Xeon).", "rough r²SCAN searches for saddles, from guesses or nudged elastic bands, with their descents, in our DFT code, 120 runs (169 atoms): 753 to 3,559 s each on 4 vCPUs (AMD EPYC, Intel Xeon).", "rough r²SCAN searches for saddles, from guesses or nudged elastic bands, with their descents, in our DFT code, 21 runs (169 atoms): 132 to 1,341 s each on 8 vCPUs (Intel Xeon).", "rough r²SCAN nudged elastic bands with twice the images, and their saddles and descents, in our DFT code (169 atoms): 1,480 s on 8 vCPUs (Intel Xeon).", "rough r²SCAN relaxations of a search, in our DFT code, 16 runs (168 atoms): 24 to 169 s each on 8 vCPUs (AMD EPYC, Intel Xeon).", "r²SCAN relaxation and single point, in our DFT code, 9 runs (169 atoms): 11 to 18 s each on one H200.", "single points in HSE06, DD-PBE0, HISS, with the search for lower states, in our DFT code, 21 runs (169 atoms): 36 to 63 s each on one H200.", "HSE06 relaxation and single point, in our DFT code, 9 runs (169 atoms): 19 to 29 s each on one H200.", "the whole cell's rough r²SCAN force constants, by finite differences, in our DFT code, 21 runs (169 atoms): 116 to 145 s each on one H200.", "r²SCAN saddle search and single point, in our DFT code, 12 runs (169 atoms): 12 to 13 s each on one H200.", "HSE06 saddle search and single point, in our DFT code, 12 runs (169 atoms): 25 to 35 s each on one H200.", "the molecule H₂ in each method, in our DFT code (2 atoms): 141 s on 8 vCPUs (AMD EPYC).", "r²SCAN relaxation and single point, in our DFT code, 2 runs (169 atoms): 171 to 218 s each on 8 vCPUs (AMD EPYC, Intel Xeon).", "single points in HSE06, DD-PBE0, HISS, with the search for lower states, in our DFT code, 8 runs (169 atoms): 41 to 66 s each on one H100.", "HSE06 relaxation and single point, in our DFT code, 2 runs (169 atoms): 24 to 26 s each on one H100.", "the whole cell's rough r²SCAN force constants, by finite differences, in our DFT code, 8 runs (169 atoms): 144 to 198 s each on one H100.", "r²SCAN saddle search and single point, in our DFT code, 6 runs (169 atoms): 239 to 412 s each on 8 vCPUs (AMD EPYC, Intel Xeon).", "HSE06 saddle search and single point, in our DFT code, 5 runs (169 atoms): 32 to 73 s each on one H100."]}